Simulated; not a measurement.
{"formula": "La3ScGe2", "space_group": "Immm", "property": "electric field gradients and quadrupole couplings", "method": {"name": "r²SCAN", "program": "dft", "known_error": "In our tests on 74 crystals, none a known magnet or with a U, 83 quadrupole couplings lay typically 10% from the measured ones, but small ones can be far off, and in four salts with nearly degenerate d orbitals Fe's Mössbauer splittings were mostly 1.6 to 3 times too large."}, "notes": ["The gradients are for atoms at rest. Vzz is the tensor's principal value of largest size. A coupling is the size of eQVzz/h, for the isotope's tabulated quadrupole moment Q (Stone, IAEA, INDC(NDS)-0833, 2021). A site's number counts its element's sites in the structure's order.", "The gradients are those of the magnetic state, whose order, uneven filling of the orbitals or slight distortion can give a site a gradient or an asymmetry that the structure's symmetry forbids. Where it makes a site's atoms differ, the largest is given. An NQR line leaves out the hyperfine field of that order, which would split it."], "caution": "Some of these results are doubtful; see the notes after them.", "structure": {"cell": {"a": 4.397, "b": 4.689, "c": 16.544}, "sites": [["La", "2a", 0, 0, 0], ["La", "4j", 0.5, 0, 0.1803], ["Sc", "2c", 0.5, 0.5, 0], ["Ge", "4j", 0.5, 0, 0.3731]], "relaxed_in": "r²SCAN", "starting_structure": "a calculated one from the Alexandria database"}, "values": {"sites": {"La1": {"Vzz_1e21_V_per_m2": 18.2, "asymmetry": 0.25, "isotope": "139La", "quadrupole_coupling_size_MHz": 90.6, "highest_NQR_line_MHz": 19.3}, "La2": {"Vzz_1e21_V_per_m2": 2.61, "asymmetry": 0.14, "isotope": "139La", "quadrupole_coupling_size_MHz": 13.0, "highest_NQR_line_MHz": 2.78}, "Sc": {"Vzz_1e21_V_per_m2": 3.09, "asymmetry": 0.86, "Vzz_axis": "along b", "isotope": "45Sc", "quadrupole_coupling_size_MHz": 16.5, "highest_NQR_line_MHz": 3.24}, "Ge": {"Vzz_1e21_V_per_m2": 4.12, "asymmetry": 0.18, "isotope": "73Ge", "quadrupole_coupling_size_MHz": 19.5, "highest_NQR_line_MHz": 3.25}}}, "ground_state": {"method": "r²SCAN", "program": "dft", "energy_above_hull_meV_per_atom": 79, "magnetic_order": "ferromagnetic"}, "notes_on_the_results": {"notes": ["At La1, La2 and Ge, a coarser mesh of k-points may change the gradient by up to a quarter, or by 0.04 × 10²¹ V/m² where it is small.", "Where the asymmetry is near 1, Vzz's sign and axis say little.", "The remaining notes are on the crystal's structure and ground state.", "DFT often gives a metal weak moments that the real one lacks, so this one's may not be real."]}, "run_times": {"this_property": ["r²SCAN single point with electric field gradients, 2 runs (6 atoms, spin-polarised): 81 s (1,125 k-points) and 3.1 min (2,688 k-points) on 16 vCPUs (Intel Xeon)."]}}